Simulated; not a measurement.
{"formula": "La2PtZn7", "space_group": "P-4m2", "property": "electric field gradients and quadrupole couplings", "method": {"name": "r²SCAN", "program": "dft", "known_error": "These runs use's own PAW data, which differ from the ground state's."}, "notes": ["The gradients are for atoms at rest. Vzz is the tensor's principal value of largest size. A coupling is the size of eQVzz/h, for the isotope's tabulated quadrupole moment Q (Stone, IAEA, INDC(NDS)-0833, 2021). A site's number counts its element's sites in the structure's order.", "Spin–orbit coupling is left out, which can move the gradients at and beside Pt. In our tests it moved some heavy elements' by next to nothing, and Bi's in Bi₂Se₃ by over half.", "We haven't compared a gradient at Pt with measurement, so the known error doesn't cover it."], "caution": "Some of these results are doubtful; see the notes after them.", "structure": {"cell": {"a": 4.378, "c": 10.083}, "sites": [["La", "2g", 0, 0.5, 0.2425], ["Pt", "1a", 0, 0, 0], ["Zn", "1b", 0.5, 0.5, 0], ["Zn", "1c", 0.5, 0.5, 0.5], ["Zn", "1d", 0, 0, 0.5], ["Zn", "2g", 0, 0.5, 0.6272], ["Zn", "2g", 0, 0.5, 0.8723]], "relaxed_in": "r²SCAN", "starting_structure": "a calculated one from the Alexandria database"}, "values": {"sites": {"La": {"Vzz_1e21_V_per_m2": -3.61, "asymmetry": 0.52, "isotope": "139La", "quadrupole_coupling_size_MHz": 18.0, "highest_NQR_line_MHz": 3.75}, "Pt": {"Vzz_1e21_V_per_m2": 16.7, "asymmetry": 0.0, "Vzz_axis": "along c"}, "Zn1": {"Vzz_1e21_V_per_m2": -1.64, "asymmetry": 0.0, "isotope": "67Zn", "quadrupole_coupling_size_MHz": 4.83, "highest_NQR_line_MHz": 1.45}, "Zn2": {"Vzz_1e21_V_per_m2": -1.09, "asymmetry": 0.0, "isotope": "67Zn", "quadrupole_coupling_size_MHz": 3.23, "highest_NQR_line_MHz": 0.969}, "Zn3": {"Vzz_1e21_V_per_m2": -1.4, "asymmetry": 0.0, "isotope": "67Zn", "quadrupole_coupling_size_MHz": 4.13, "highest_NQR_line_MHz": 1.24}, "Zn4": {"Vzz_1e21_V_per_m2": 0.46, "asymmetry": 0.7, "isotope": "67Zn", "quadrupole_coupling_size_MHz": 1.34, "highest_NQR_line_MHz": 0.374}, "Zn5": {"Vzz_1e21_V_per_m2": 0.99, "asymmetry": 0.06, "isotope": "67Zn", "quadrupole_coupling_size_MHz": 2.93, "highest_NQR_line_MHz": 0.878}}}, "ground_state": {"method": "r²SCAN", "program": "dft", "energy_above_hull_meV_per_atom": 50, "magnetic_order": "none"}, "notes_on_the_results": {"notes": ["By Löwdin's projections in the DFT code, Pt's d orbitals hold 9.27 electrons, and dxy + dx²−y² − (dxz + dyz)/2 − dz² is +0.02, with z along the axis of Vzz. These counts move charge from anions to cations, so they compare only between sites with like neighbours, and to about 0.03 electron. A positive imbalance makes Vzz more positive, but uneven p orbitals, which aren't counted, often outweigh it.", "The gradient at Pt is what is left of large parts that cancel.", "At La, Zn1, Zn2, Zn3, Zn4 and Zn5, a coarser mesh of k-points may change the gradient by up to a quarter, or by 0.04 × 10²¹ V/m² where it is small."]}, "run_times": {"this_property": ["r²SCAN single point with electric field gradients (10 atoms, 2,028 k-points): 3.2 min on 4 vCPUs (Intel Xeon).", "r²SCAN single point with electric field gradients on a coarser k-mesh as a check (10 atoms, 968 k-points): 1.7 min on 4 vCPUs (Intel Xeon).", "r²SCAN single point (10 atoms, 486 k-points): 67 s on 4 vCPUs (Intel Xeon).", "Together these used 24 vCPU-minutes."]}}